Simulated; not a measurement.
{"formula": "KMoO2(AsO4)", "space_group": "Pnma", "property": "band gap", "method": {"name": "HSE06, without phonons or spin–orbit coupling, but for the values that name the coupling", "program": "dft"}, "notes": ["HSE06's band edges were sought on its k-mesh, at points where the ground state's bands lie at or near their edges, and where its own levels pointed to a narrower gap. So a place that symmetry doesn't fix is usually taken from those bands, and is only rough.", "Coordinates of k are in the reciprocal axes of the conventional cell."], "structure": {"cell": {"a": 10.782, "b": 6.646, "c": 6.959}, "sites": [["K", "4a", 0, 0, 0], ["Mo", "4c", 0.1602, 0.25, 0.4542], ["As", "4c", 0.3459, 0.25, 0.0418], ["O", "4c", 0.0901, 0.25, 0.6749], ["O", "4c", 0.2062, 0.25, 0.1499], ["O", "4c", 0.3126, 0.25, 0.5161], ["O", "4c", 0.4715, 0.25, 0.1847], ["O", "8d", 0.1488, 0.5432, 0.3972]], "relaxed_in": "r²SCAN", "starting_structure": "a measured one from the Crystallography Open Database"}, "values": {"band_gap_eV": 4.28, "gap_type": "indirect", "valence_top_at": "near k = (0, 0, 0.32)", "conduction_bottom_at": "zone-boundary point k = (0, 0.5, 0.5)", "least_direct_gap_eV": 4.46, "least_direct_gap_at": "near k = (0, 0.29, 0.08)", "band_gap_with_spin_orbit_eV": 4.28}, "ground_state": {"method": "r²SCAN", "program": "dft", "energy_above_hull_meV_per_atom": 0, "band_gap_eV": 3.08, "magnetic_order": "none"}, "notes_on_the_results": {"notes": ["Spin–orbit coupling doesn't change the gap in r²SCAN on this structure, and so is taken not to change HSE06's."], "on_the_method": {"known_error": "In our tests on 35 oxides of early transition metals to which it gave over 4 eV, HSE06's gap was always wider than the measured one, mostly an edge of absorption, by 1.0 eV on average."}}, "run_times": {"this_property": ["HSE06 single point with band energies (36 atoms, 18 k-points, bands at 8 k-points): 47 s on 16 vCPUs (AMD EPYC).", "r²SCAN+SOC single point with band energies (36 atoms, 24 k-points, with a search for the band edges over many further k-points): 31 s on 16 vCPUs (AMD EPYC).", "Together these used 21 vCPU-minutes.", "Of these, the runs added for a study of the band edges with spin–orbit coupling (methods run: r²SCAN+SOC) used 8.3 vCPU-minutes.", "A calculation may also rest on runs that weren't added for it."]}}